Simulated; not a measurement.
{"formula": "C12H11BrN2O2S", "space_group": "P-1", "property": "spin–orbit splittings at the band edges", "method": {"name": "r²SCAN with spin–orbit coupling", "program": "dft", "known_error": "In our tests on 11 semiconductors with no atom heavier than tellurium, r²SCAN's split-off energies were typically 5% under the measured ones (in Carrier and Wei, arXiv:cond-mat/0403409), while its gaps are usually too narrow, and its spin splittings have had only one test against measurement (Sakano et al., arXiv:1205.3005)."}, "notes": ["The bands, and so the gap, were made self-consistent with spin–orbit coupling, with no atom moved.", "The crystal has an inversion, which with time reversal keeps every level twofold, so no band's spins are split.", "Coordinates of k are in the reciprocal axes of the conventional cell.", "The remaining notes are on the crystal's structure and ground state.", "In a crystal of molecules, the gap in r²SCAN+rVV10 was typically 35 to 45% narrower than by G₀W₀ in our tests."], "values": {"r²SCAN_gap_without_the_coupling_eV": 2.19, "r²SCAN_gap_with_the_coupling_eV": 2.18, "valence_top_at": "near k = (0.33, −0.04, 0.08)", "conduction_bottom_at": "zone-boundary point k = (0.5, 0, 0)", "valence_spin_splitting_meV": 0, "valence_spin_splitting_coefficient_α_eV_Å": 0, "conduction_spin_splitting_meV": 0, "conduction_spin_splitting_coefficient_α_eV_Å": 0}, "structure": {"cell": {"a": 5.55, "b": 9.944, "c": 11.153, "alpha": 88.85, "beta": 84.45, "gamma": 87.83}, "sites": [["C", "2i", 0.0032, 0.482, 0.2511], ["C", "2i", 0.0223, 0.3907, 0.1531], ["C", "2i", 0.0308, 0.3283, 0.57], ["C", "2i", 0.0512, 0.1046, 0.8174], ["C", "2i", 0.1004, 0.771, 0.9688], ["C", "2i", 0.1181, 0.2633, 0.9663], ["C", "2i", 0.1694, 0.9276, 0.1183], ["C", "2i", 0.199, 0.5725, 0.2575], ["C", "2i", 0.2004, 0.5088, 0.6659], ["C", "2i", 0.1972, 0.2005, 0.8584], ["C", "2i", 0.2186, 0.4134, 0.5757], ["C", "2i", 0.248, 0.8665, 0.0105], ["H", "2i", 0.034, 0.2506, 0.503], ["H", "2i", 0.109, 0.0543, 0.7336], ["H", "2i", 0.2787, 1.0022, 0.1547], ["H", "2i", 0.2976, 0.7339, 0.3569], ["H", "2i", 0.2913, 0.718, 0.8035], ["H", "2i", 0.3483, 0.5759, 0.6719], ["H", "2i", 0.3649, 0.2276, 0.8078], ["H", "2i", 0.3758, 0.4028, 0.511], ["H", "2i", 0.4169, 0.8908, 0.9592], ["H", "2i", 0.4402, 0.9571, 0.3737], ["H", "2i", 0.4969, 0.8593, 0.4799], ["O", "2i", 0.3842, 0.5739, 0.1861], ["O", "2i", 0.4677, 0.8624, 0.395], ["N", "2i", 0.1445, 0.698, 0.8649], ["N", "2i", 0.1671, 0.6625, 0.3513], ["S", "2i", 0.2569, 0.388, 0.0399], ["Br", "2i", 0.4161, 0.1842, 0.3219]], "relaxed_in": "r²SCAN+rVV10", "starting_structure": "a measured one from the Crystallography Open Database"}, "ground_state": {"method": "r²SCAN+rVV10", "program": "dft", "energy_above_hull_meV_per_atom": 182, "magnetic_order": "none"}, "notes_on_the_results": {"notes": ["Without the coupling, neither edge is a threefold level that lies clear of the other bands, so no split-off energy is given."]}, "run_times": {"this_property": ["r²SCAN single point, 2 runs (58 atoms): 9 s (16 k-points) and 24 s (72 k-points) on 16 vCPUs (Intel Xeon).", "r²SCAN single point with band energies, 3 runs (58 atoms, 16 k-points): from 16 s (bands at 33 k-points) to 19 s (bands at 15 k-points) on 16 vCPUs (Intel Xeon), summing to 53 s.", "r²SCAN+SOC single point with band energies (58 atoms, 16 k-points, with a search for the band edges over many further k-points): 45 s on 16 vCPUs (Intel Xeon).", "Together these used 35 vCPU-minutes."]}}